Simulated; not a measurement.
{"formula": "Ru2NbSn", "space_group": "I4/mmm", "property": "orbital make-up of the electronic states", "method": {"name": "r²SCAN, with Löwdin's projections of the states", "program": "our DFT code", "known_error": "In our tests on 61 crystals, our DFT code and VASP agreed within 0.05 eV on a centre and 1 point on a share nine times in ten, but another choice of orbitals often changes a share by 10 to 60% of itself, and typically moves a centre by 0.1 eV, or by 0.3 for an early metal's d and 0.7 for a metal's p."}, "notes": ["Our DFT code projects the states on free atoms' orbitals, made orthogonal by Löwdin's method, and our own script averages over energy, so counts and shares are approximate.", "A shell's centre is the mean energy of the middle 80% of its filled states, over all its element's atoms, and its marks are the means around their 10% and 90% points. Its count includes its share of the bonds, so a formally empty shell has one too.", "Energies are from the Fermi level, and states are counted down to −12 eV, or −17 for Nb 4d, Sn 5s and Sn 5p. A shell may have gaps between its marks, so its centre is a mean and needn't be a level. Weight in a distant band can pull a mark far out, and the centre too.", "Densities of states are of both spins, and are converged to about 5%, except beside narrow peaks and in dips. Those at the Fermi level are averaged over about 0.1 eV, so beside a steep edge they take in its tail.", "The rest of the states lies in shells that aren't named, such as most elements' outer s, or in no orbital, as between the atoms. Most metals' empty p shells aren't projected on, so their neighbours' counts and shares take in part of that weight.", "These states are calculated without spin–orbit coupling, which would split Sn 5p."], "values": {"filled_shells": {"Ru 4d": {"electrons_per_atom": 7.5, "centre_eV": -2.78, "lower_mark_eV": -5.0, "upper_mark_eV": -1.0}, "Nb 4d": {"electrons_per_atom": 4.0, "centre_eV": -3.44, "lower_mark_eV": -5.9, "upper_mark_eV": -1.6}, "Sn 5s": {"electrons_per_atom": 1.2, "centre_eV": -9.13, "lower_mark_eV": -10.0, "upper_mark_eV": -4.3}, "Sn 5p": {"electrons_per_atom": 2.7, "centre_eV": -4.49, "lower_mark_eV": -6.1, "upper_mark_eV": -1.9}}, "states_at_the_fermi_level_per_eV_per_atom": 0.42, "mean_states_per_eV_per_atom_in_ranges_from_the_fermi_level": {"−1.5 to 0 eV": 0.61, "−0.3 to 0 eV": 0.47, "0 to 0.3 eV": 0.46, "0 to 1.5 eV": 0.99}, "shares_at_the_fermi_level_percent": {"Ru 4d": 56, "Nb 4d": 30, "Sn 5p": 8, "Sn 5s": 1, "the rest": 5}, "states_at_the_fermi_level_per_eV_per_atom_of_its_element": {"Ru 4d": 0.47, "Nb 4d": 0.5, "Sn 5s": 0.023, "Sn 5p": 0.13}}, "structure": {"cell": {"a": 4.299, "c": 6.94}, "sites": [["Ru", "4d", 0, 0.5, 0.25], ["Nb", "2a", 0, 0, 0], ["Sn", "2b", 0, 0, 0.5]], "relaxed_in": "r²SCAN", "starting_structure": "a calculated one from the Open Quantum Materials Database"}, "ground_state": {"method": "r²SCAN", "program": "our DFT code", "energy_above_hull_meV_per_atom": 21, "magnetic_order": "none"}, "notes_on_the_results": {"notes": ["Within 1.5 eV of the Fermi level the density of states, per eV and atom and averaged over about 0.1 eV, is highest (1.52) at +1.35 eV. Within 1.5 eV of the Fermi level it is lowest (0.28) at −0.60 eV."]}, "run_times": {"this_property": ["Our DFT code, r²SCAN single point with density of states (4 atoms, 10×10×10 k-mesh, 19×19×19 k-mesh for the density of states): 27 s on 4 vCPUs (AMD EPYC)."]}}